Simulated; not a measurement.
{"formula": "CaYCuS3", "space_group": "Cmcm", "property": "large polarons", "method": {"name": "r²SCAN, by Fröhlich's model and Feynman's solution of it, from the band masses, the Born charges and the vibrations at Γ", "program": "dft", "known_error": "In our tests on six simple semiconductors and halides, the electrons' coupling lay within 20% of the value that follows from measurements in five (listed by Devreese, arXiv:cond-mat/0004497) and was half of it in CuCl (whose measured phonon we took from memory), and holes, edges of d or f bands and compounds of Pb, Bi or Po weren't tested."}, "notes": ["Masses are in electron masses, at the polar phonons' energy from each band edge, and α is the Fröhlich coupling. The model leaves out short-range forces, which can trap a carrier whatever its α.", "Here k is in the reciprocal vectors of the cell that is given.", "The remaining notes are on the crystal's structure and ground state.", "r²SCAN puts Cu's and Ag's filled d levels too high, so such a compound's gap is typically 0.6 to 1.1 eV too narrow, and can close."], "values": {"electron_frohlich_coupling": 1.75, "electron_polaron_binding_meV": 64, "electron_polaron_mass_m_e": 1.1, "hole_frohlich_coupling": 2.03, "hole_polaron_binding_meV": 75, "hole_polaron_mass_m_e": 1.9, "mean_longitudinal_polar_phonon_meV": 36}, "structure": {"cell": {"a": 3.844, "b": 12.569, "c": 10.254}, "sites": [["Ca", "4c", 0, 0.246, 0.25], ["Y", "4a", 0, 0, 0], ["Cu", "4c", 0, 0.5231, 0.25], ["S", "4c", 0, 0.9144, 0.25], ["S", "8f", 0, 0.3599, 0.5764]], "relaxed_in": "r²SCAN", "starting_structure": "a calculated one, made by putting other elements into a structure from the Materials Project or the Crystallography Open Database and relaxing it with the learned potential PET-OMat"}, "ground_state": {"method": "r²SCAN", "program": "dft", "energy_above_hull_meV_per_atom": 0, "magnetic_order": "none"}, "notes_on_the_results": {"notes": ["ε∞ is 6.27 and ε₀ is 15.5, and 1/ε∞ − 1/ε₀, as a mean over directions, is 0.0946. The longitudinal polar modes that screen most lie between 28 and 41 meV.", "Electrons, at the zone-boundary point k = (0, 1, 0): the conductivity mass is 0.76, and α uses ⟨√m⟩² = 0.86. Summed over the polar modes, α is 1.75, and with a mean phonon of 35 meV the length √(ħ/2mω) is 11.2 Å. The polaron is bound by 63.6 meV, and its mass is 1.1. With the band's anisotropy, the coupling adds to the polaron's mass, to first order, as α = 1.96 would in a round band. By direction and band, the masses run from about 0.41 to 1.6 or more, so one mass stands for them only roughly.", "Holes, at Γ: the conductivity mass is 1.2, and α uses ⟨√m⟩² = 1.2, over 2 bands. Summed over the polar modes, α is 2.03, and with a mean phonon of 36 meV the length √(ħ/2mω) is 9.5 Å. The polaron is bound by 74.6 meV, and its mass is 1.9. With the band's anisotropy, the coupling adds to the polaron's mass, to first order, as α = 2.35 would in a round band. The bands' mixing, which is left out, would make the polaron heavier. By direction and band, the masses run from about 0.33 to 2.7 or more, so one mass stands for them only roughly.", "Each band within 0.12 eV of an edge is calculated out to 0.4 Å⁻¹ from it, and interpolated smoothly between the calculated directions. The conductivity mass is from the carriers' mean squared speed in those bands, by Boltzmann's weights. Their kT is set to two fifths of the phonons' energy, so that a parabolic band's current would be carried at that energy.", "For the coupling and the range of masses, a band is taken as a parabola in each direction, which understates α and the polaron's mass where it flattens further out. Where it doesn't reach the phonons' energy, the parabola is fitted where it comes nearest to that, and is rough. In the coupling, a split-off band counts by its Boltzmann factor at 300 K, or is left out if it's over 0.04 eV away and flat in some direction. A polaron's mass is the conductivity mass times the factor that Feynman's whole solution gives for the ellipsoid that best fits its band."]}, "run_times": {"this_property": ["r²SCAN DFPT Γ-point phonons, permittivity and Born charges with their ground state (12 atoms, 80 k-points, further k-points of its own for the field's response): 48 s on 16 vCPUs (AMD EPYC).", "r²SCAN single point with band energies, 2 runs (12 atoms, 48 k-points, bands at 56 k-points): 18 to 19 s each on 4 vCPUs (AMD EPYC).", "Together these used 15 vCPU-minutes."]}}